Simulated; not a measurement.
{"formula": "SrRhAs2", "space_group": "Imm2", "property": "relaxed structure and formation energy", "method": {"name": "r²SCAN", "program": "dft", "known_error": "On compounds other than oxides and halides in our tests, it missed measured formation enthalpies by 0.06 eV per atom and volumes by 1.6% on average. Its competing phases and elements may have used any of our builds. Put on one zero, their energies agreed within 0.13 meV per atom in nine of ten, but about one magnetic run in fifty ended in another state."}, "notes": ["A learned potential took the relaxation's first steps, and DFT finished it. No distortion of lower symmetry was looked for, except any that an order of spins or orbitals brings, so the crystal may be unstable against one.", "The hull is built from a list of measured and predicted phases of these elements, in the same method. Most of those were relaxed by a learned potential and then loosely by DFT, which in a few left the potential's cell as it was.", "In our tests the cohesive energies of 22 transition metals missed by 0.4 eV per atom on average, and a compound carries its elements' errors in proportion.", "The states at the Fermi level are averaged over about 0.1 eV.", "A label such as As1 counts that element's sites, in the structure's order.", "The formation energy is relative to fcc Sr (ferromagnetic in r²SCAN, unlike the real metal; the moments lower that metal by about 8 meV per Sr atom), fcc Rh and black As (not its usual form)."], "values": {"formation_energy_eV_per_atom": -0.898, "energy_above_hull_meV_per_atom": 45, "cohesive_energy_eV_per_atom": 4.14, "band_gap_eV": 0.0, "states_at_fermi_level_per_eV_per_atom": 0.52, "unenhanced_sommerfeld_coefficient_mJ_per_K2_per_mol_of_atoms": 1.23, "density_g_per_cm3": 6.35, "volume_Å3_per_atom": 22.25, "magnetic_order": "none", "dimensions_of_bonding": 3, "is_polar": true, "nearest_neighbours_Å": {"Rh–As": 2.44, "As–As": 2.57, "Sr–As": 3.16}, "neighbours": {"Sr": "8 As at 3.16 to 3.28 Å", "Rh": "4 As (2 at 2.44 and 2 at 2.47 Å) and 4 Rh at 2.88 Å [RhAs₄ tetrahedron]", "As1": "2 As at 2.57 Å (103° apart) and 4 Sr (2 at 3.16 and 2 at 3.23 Å)", "As2": "2 As at 2.57 Å (103° apart) and 4 Sr at 3.19 Å", "As3": "4 Rh (2 at 2.44 and 2 at 2.47 Å) and 4 Sr (2 at 3.27 and 2 at 3.28 Å)"}, "shortest_distances_of_other_pairs_Å": {"Sr–Rh": 3.53}, "lowest_mixture_of_other_formulas": [{"formula": "SrRh2As2", "space_group": "I4/mmm", "share_of_atoms": 0.417, "formation_energy_eV_per_atom": -0.89, "structure_is_from": "the Materials Project"}, {"formula": "SrAs", "space_group": "P-62m", "share_of_atoms": 0.333, "formation_energy_eV_per_atom": -1.291, "structure_is_from": "the Materials Project"}, {"formula": "RhAs2", "space_group": "P2_1/c", "share_of_atoms": 0.25, "formation_energy_eV_per_atom": -0.568, "structure_is_from": "the Materials Project"}], "energy_above_that_mixture_meV_per_atom": 45}, "structure": {"cell": {"a": 4.028, "b": 21.406, "c": 4.13}, "sites": [["Sr", "4d", 0, 0.1139, 0], ["Rh", "4d", 0, 0.2506, 0.5011], ["As", "2a", 0, 0, 0.4873], ["As", "2b", 0, 0.5, 0.6006], ["As", "4d", 0, 0.3137, 1.0007]], "relaxed_in": "r²SCAN", "before_relaxation": {"source": "a calculated one from the Alexandria database", "space_group": "Imm2", "cell": {"a": 4.05, "b": 21.477, "c": 4.151}, "sites": [["Sr", "4d", 0, 0.1144, 0], ["Rh", "4d", 0, 0.2506, 0.5003], ["As", "2a", 0, 0, 0.4887], ["As", "2b", 0, 0.5, 0.5968], ["As", "4d", 0, 0.3153, 0.9998]]}}, "notes_on_the_results": {"notes": ["Through its 8 As, Sr shares faces with 5 Sr, edges with 4 Rh, and corners with 8 Sr and 8 Rh. Through its 4 As, Rh shares edges with 4 Sr and 4 Rh, and corners with 8 Sr and 4 Rh (Rh–As–Rh 111 to 114°).", "Another structure of this formula, one from Alexandria in space group Cmcm, lies 6 meV per atom below the crystal. That structure has a formation energy of −0.904 eV per atom and 21.3 Å³ per atom, and is listed with 8 atoms in its primitive cell. On its own mesh of k-points, that structure's gap is zero in r²SCAN.", "No lower state came from starting with parallel or opposed spins. The first, coarse run had moments, which died in the relaxation."]}, "run_times": {"relaxation_and_ground_state": ["The learned potential PET-MAD, first guess at the structure, which DFT may not use (8 atoms): 17 s on 4 vCPUs (AMD EPYC).", "r²SCAN single point, 6 runs (8 atoms): from 16 s (200 k-points, light settings) to 65 s (200 k-points, spin-polarised, light settings) on 4 vCPUs (Intel Xeon), summing to 3.5 min.", "r²SCAN single point, 4 runs (16 atoms, 100 k-points, spin-polarised, light settings): 19 to 41 s each on 16 vCPUs (Intel Xeon), summing to 2.0 min.", "r²SCAN relaxation, 2 runs (8 atoms, 243 k-points, spin-polarised, 5 steps): 25 to 30 s each on 16 vCPUs (Intel Xeon).", "r²SCAN single point with band energies (8 atoms, 240 k-points, bands at 206 k-points): 32 s on 16 vCPUs (Intel Xeon).", "Together these used 71 vCPU-minutes."]}}